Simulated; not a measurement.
{"formula": "Ag2Ta2O7", "space_group": "Fd-3m", "property": "Bader charges", "method": {"name": "r²SCAN, with Bader's analysis of the density", "program": "our DFT code", "known_error": "In our tests on over 100 crystals, our DFT code's and VASP's mean charges of an element differed by 0.01 e in the median, and by about 0.3 e at most, in perchlorates, where our DFT code's match a calculation with all the electrons."}, "notes": ["Sites are numbered by element in the order of the structure's list, and are given only where an element's atoms differ by 0.05 e or more.", "A Bader charge is not an oxidation state: in a salt it's usually smaller, and in an alloy it also counts how the atoms share the space.", "Our own script averages the atoms' charges, and gives any maximum of the density on a bond between two like atoms of a non-metal or metalloid to those atoms.", "Electrons between the atoms, as in an electride, count as an atom's unless the density has a maximum there.", "The values leave out spin–orbit coupling.", "The remaining notes are on the crystal's structure and ground state.", "Without a U, r²SCAN can turn an insulating oxide or halide with moments into a metal.", "r²SCAN can give a metal moments that are too large, or that the real one lacks, and can choose the wrong order."], "caution": "The crystal's structure or ground state is in some doubt; see the notes after the results.", "values": {"mean_charges_e": {"Ag": 1.05, "Ta": 3.08, "O": -1.18}, "charges_of_unlike_sites_e": {"O1": -0.79, "O2": -1.24}, "mean_basin_volumes_Å3": {"Ag": 16.3, "Ta": 8.8, "O": 12.9}}, "structure": {"origin_choice": 2, "cell": {"a": 10.397}, "sites": [["Ag", "16c", 0, 0, 0], ["Ta", "16d", 0.5, 0.5, 0.5], ["O", "8a", 0.125, 0.125, 0.125], ["O", "48f", 0.4327, 0.125, 0.125]], "relaxed_in": "r²SCAN", "starting_structure": "a calculated one from the Alexandria database"}, "ground_state": {"method": "r²SCAN", "program": "our DFT code", "energy_above_hull_meV_per_atom": 72, "magnetic_order": "ferromagnetic", "kind_of_order_is_decided_in_this_method": false}, "notes_on_the_results": {"notes": ["The remaining notes are on the crystal's structure and ground state.", "The magnetic order is undecided, since the lowest states are too close to rank with confidence."]}, "run_times": {"this_property": ["Our DFT code, r²SCAN single point with Bader charges (22 atoms, 8×8×8 k-mesh, spin-polarised): 45 s on 16 vCPUs (Intel Xeon)."]}}